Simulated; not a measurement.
{"formula": "NdN", "space_group": "Fm-3m", "property": "phonon spectrum", "method": {"name": "harmonic phonons by finite displacements in r²SCAN", "program": "Our DFT code for the forces and phonopy 4.13 for the interpolation, with our own scripts for the force constants and sums", "known_error": "In our tests of r²SCAN, 11 of 136 crystals with a measured structure had an imaginary mode, and in 7 crystals whose lowest mode was at 20i to 73i cm⁻¹, VASP's lay within 9 cm⁻¹ of it."}, "notes": ["In our runs in r²SCAN the transverse optical mode of such rare-earth nitrides was soft, and imaginary in LaN, NdN and SmN, whose measured structures are cubic. Other calculations also find cubic LaN unstable at 0 K, but stable at 500 K (Chen et al., arXiv:2104.12879). So the real mode may be much stiffer at room temperature, and any value that rests on it is doubtful.", "The force constants are from frozen waves at 8 distinct wavevectors, on a superlattice that is at least 14 Å across.", "The zone's boundary is listed only where a wave doubles the cell.", "The dispersion's lines are in the reciprocal axes of the conventional cell, and run from Γ up to the wave that doubles the primitive cell. A point with * is interpolated, which is least sure for the lowest branches, and can make a real mode imaginary. Without the LO–TO splitting, its longitudinal modes may be too low at ζ = 0, and any interpolated point is less sure.", "A negative frequency is an imaginary one.", "Our tests of these vibrations against measurement had no crystal with a partly filled 4f shell in the core.", "The remaining notes are on the crystal's structure and ground state.", "Nd is calculated as trivalent, with its 4f electrons held in the core, so their moment and levels are left out. Its PAW file is pslibrary's, regenerated with an added f projector that was set by agreement with VASP."], "caution": "Some of these results are doubtful; see the notes after them.", "structure": {"cell": {"a": 5.156}, "sites": [["Nd", "4a", 0, 0, 0], ["N", "4b", 0.5, 0.5, 0.5]], "relaxed_in": "r²SCAN", "starting_structure": "a measured one from the Crystallography Open Database"}, "values": {"has_imaginary_modes": true, "most_imaginary_frequency_cm-1": -122, "most_imaginary_at": "Γ", "highest_frequency_cm-1": 540, "optical_frequencies_at_gamma_cm-1": [-122, -122, -122], "frequencies_at_zone_boundary_cm-1": {"L": [93, 93, 225, 344, 344, 519], "X": [96, 96, 161, 199, 199, 360]}, "dispersion_cm-1": {"(ζ, 0, 0)": {"ζ = 0": [-122, -122, -122, 0, 0, 0], "ζ = 1/4*": [44, 44, 87, 126, 126, 326], "ζ = 1/2": [79, 79, 143, 189, 189, 469], "ζ = 3/4*": [90, 90, 163, 196, 196, 419], "ζ = 1": [96, 96, 161, 199, 199, 360]}, "(ζ, ζ, 0)": {"ζ = 0": [-122, -122, -122, 0, 0, 0], "ζ = 1/4*": [51, 72, 125, 210, 221, 430], "ζ = 1/2": [93, 122, 186, 292, 336, 487], "ζ = 3/4*": [113, 151, 164, 291, 334, 390], "ζ = 1": [96, 96, 161, 199, 199, 360]}, "(ζ, ζ, ζ)": {"ζ = 0": [-122, -122, -122, 0, 0, 0], "ζ = 1/8*": [26, 26, 86, 119, 119, 297], "ζ = 1/4": [68, 68, 154, 261, 261, 500], "ζ = 3/8*": [87, 87, 202, 326, 326, 539], "ζ = 1/2": [93, 93, 225, 344, 344, 519]}}, "density_of_states": {"bin_width_cm-1": 40, "percent_of_modes": [0, 4, 22, 11, 12, 6, 6, 10, 12, 2, 3, 5, 5, 1], "percent_imaginary": 0.2}, "mean_frequency_cm-1": null, "zero_point_energy_meV_per_atom": null, "vibrational_entropy_J_per_K_mol_atoms": null, "isochoric_heat_capacity_J_per_K_mol_atoms": null}, "ground_state": {"method": "r²SCAN", "program": "our DFT code", "energy_above_hull_meV_per_atom": 0, "magnetic_order_without_4f_moments": "none"}, "notes_on_the_results": {"notes": ["With so small a gap the electrons are smeared by 0.15 eV, as a metal's are, which can put some of them across it.", "The band gap in r²SCAN is too small for Born charges, so the LO–TO splitting is left out near Γ, and the top of each band of modes may be too low. So may the highest frequency, and any gap between the bands may be too wide or not be real.", "There are imaginary modes at 1 of the 8 wavevectors that were calculated. The lowest calculated mode is 122i cm⁻¹ at Γ. It has 91% of its kinetic energy on N. N moves furthest. So the crystal would distort at 0 K, unless zero-point motion prevents it. Heat can make such a structure stable, which harmonic phonons can't show.", "The sums over the modes don't count as values, since they need every mode to be real. With every imaginary mode, which is 0.2% of all, taken as a real one of the same size, the sums over the zone give a mean frequency of 235 cm⁻¹, a zero-point energy of 43.7 meV per atom, and at 298 K an entropy of 27.6 and a heat capacity of 22.0 J/(K·mol of atoms).", "The remaining notes are on the crystal's structure and ground state.", "In r²SCAN, a gap as narrow as this crystal's is often half the real one, or less."]}, "run_times": {"this_property": ["Our DFT code, r²SCAN single point (2 atoms, 20×20×20 k-mesh): 10 s on 4 vCPUs (AMD EPYC).", "Our DFT code, r²SCAN single point, 11 runs: from 18 s (2 atoms, 20×20×20 k-mesh) to 80 s (8 atoms, 2,000 k-points) on 16 vCPUs, summing to 9.4 min.", "phonopy, phonon spectrum and thermal properties from given force constants (2 atoms): 2 s on 4 vCPUs (AMD EPYC).", "phonopy, phonon density of states from given force constants (2 atoms): 2 s on 4 vCPUs (AMD EPYC).", "phonopy, phonon dispersion from given force constants (2 atoms): 2 s on 4 vCPUs (AMD EPYC).", "Together these used 2.5 vCPU-hours."]}}